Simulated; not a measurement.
{"formula": "Ba3HfIr2O9", "space_group": "P6_3/mmc", "property": "band gap", "method": {"name": "HSE06, without phonons or spin–orbit coupling, but for the values that name the coupling", "program": "dft", "known_error": "We have no test on such crystals, and in our tests on nine compounds of Pd, Pt or Ir without moments, none an oxide, fluoride or chloride, HSE06 missed the measured gap by 0.3 eV on average, either way."}, "notes": ["In our tests on eight semiconductors of Ru or Ir, HSE06's gaps were 0.3 eV wider than measured on average, and r²SCAN's were the nearer in six.", "The change that spin–orbit coupling makes to the gap is from HSE06 made self-consistent with it.", "The remaining notes are on the crystal's structure and ground state.", "The ground state's band edges weren't searched for again with spin–orbit coupling, so its gap with that may be too wide. The ground state's two gaps alone don't show whether spin–orbit coupling has inverted the bands."], "caution": "The crystal's structure or ground state is in some doubt; see the notes after the results.", "structure": {"cell": {"a": 5.799, "c": 14.275}, "sites": [["Ba", "2b", 0, 0, 0.25], ["Ba", "4f", "1/3", "2/3", 0.0935], ["Hf", "2a", 0, 0, 0], ["Ir", "4f", "1/3", "2/3", 0.6638], ["O", "6h", 0.506, 0.012, 0.25], ["O", "12k", 0.1695, 0.339, 0.5825]], "relaxed_in": "r²SCAN", "starting_structure": "a guess, made by putting other elements into another crystal's structure, and relaxing or resizing it with learned potentials"}, "values": {"band_gap_eV": 1.07, "gap_type": "indirect", "valence_top_at": "M", "conduction_bottom_at": "Γ", "least_direct_gap_eV": 1.44, "least_direct_gap_at": "Γ", "band_gap_with_spin_orbit_eV": 1.21, "least_direct_gap_with_spin_orbit_eV": 1.53}, "ground_state": {"method": "r²SCAN", "program": "dft", "energy_above_hull_meV_per_atom": 0, "band_gap_eV": 0.0, "band_gap_with_spin_orbit_eV": 0.17, "magnetic_order": "none"}, "notes_on_the_results": {"notes": ["The structure was relaxed as a metal's, since r²SCAN leaves it no gap.", "The remaining notes are on the crystal's structure and ground state.", "The ground state's bands, in r²SCAN, touch or overlap only slightly, and that functional can close a real gap."]}, "run_times": {"this_property": ["HSE06 single point with band energies, 3 runs (30 atoms): from 34 s (18 k-points, bands at 2 k-points) to 63 s (50 k-points, bands at 5 k-points) on 16 vCPUs (AMD EPYC), summing to 2.5 min.", "HSE06+SOC single point (30 atoms, 32 k-points): 4.7 min on 32 vCPUs (AMD EPYC).", "Together these used 3.2 vCPU-hours."]}}